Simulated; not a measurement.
{"material": "PtSn₂ on Ge(111)", "family": "metallic compounds on silicon and germanium", "design": {"semiconductor": "Ge", "face": "(111)", "contact": "PtSn2"}, "name": "PtSn₂ on Ge(111)", "semiconductor": "Ge", "semiconductor_face": "(111)", "contact": "PtSn2", "contact_structure": "relaxed from COD 1539835", "contact_space_group": "Fm-3m", "spin": "none, so any magnetic order is left out", "terminating_element": null, "segregated_element": null, "method": "Periodic cells of alternating semiconductor and contact, each with two interfaces and its own orientation of the contact, which takes the strain. The learned potential PET-MAD chose each cell's endings and arrangement. Our DFT code then relaxed all but the semiconductor's middle in r²SCAN (PAW, 480 eV). A barrier joins r²SCAN's Fermi level to the bulk's HSE06 band edges through the electrostatic potential in that middle, with spin–orbit coupling in the valence edge. It and the interface energy are means of the cell's two interfaces. The interface energy is against the bulk semiconductor and the strained contact, whose strain energy is the learned potential's, at the chemical potentials given, which are in the middle of any range that is left free, and against the pure element for any added atoms. That with no reservoir has each cell at the potentials that favour it least, of those that the two crystals allow. A relaxation has settled once its forces are under 0.12 eV/Å and the next step promises under 0.03 eV, or once they are under 0.35 eV/Å and two steps have gained under 0.03 eV.", "check_against_measurements": {"summary": "This method failed its comparison with measurements on such contacts. Against published barriers of 12 compound contacts on Si and Ge, half of them sputtered nitrides and most with one reading, it was 0.30 eV off (root mean square). The difference between two contacts was 0.36 eV off, which is worse than the 0.26 eV of predicting none, and had the right sign in only 7 of 18 pairs that differ by 0.2 eV or more. Three of the nitrides, including the worst miss, had an amorphous layer at the interface, which the calculation lacks, but it fails without them too. SiGe and interface energies are unchecked. So these values are this method's, and aren't known to be a real contact's.", "properties": {}}, "known_limit": "In the comparison with measurements, six of the seven contacts on Ge whose electron barriers were calculated under 0.35 eV measure 0.49 to 0.60 eV. So a low calculated electron barrier on Ge, or a high one for holes, is probably not a real contact's.", "notes": ["with one cell, the barrier is that of the arrangement found, and another search could give a different one", "every interface is clean and at 0 K; the search lets the outer 3 to 4 Å of each crystal mix, which for a reactive metal can take up most or all of the contact, as that may be only 11 Å thick", "the search is short and can miss the lowest arrangement, and the barriers have no image lowering or band bending", "the k-mesh is shifted to leave out the zone's centre, so states at a band's very edge aren't sampled; a negative barrier means that the Fermi level lies in the band, and its size is rough", "VASP supplied the band edges' small steps from the k-mesh to the true extrema, and the spin–orbit shift"], "caution": "Some of these results are doubtful; see the notes after them.", "electron_barrier_eV": 0.74, "hole_barrier_eV": -0.09, "hse06_band_gap_eV": 0.65, "interface_energy_J_per_m2": 0.63, "interface_energy_with_no_reservoir_J_per_m2": 0.97, "values_are": "means over the cells", "cells_without_a_result": 0, "barrier_standard_error_eV": 0.14, "barrier_standard_error_is": "from the 0.14 eV by which such a contact's cells usually scatter", "chemical_potentials_against_the_elements_eV": {"Ge": 0.0, "Pt": -0.78, "Sn": -0.39}, "cells": [{"contact_face": "(111)", "contact_strains_percent": [1.1, 1.1], "area_angstrom2": 55.8, "formula": "Ge52Pt12Sn18", "electron_barrier_eV": 0.74, "hole_barrier_eV": -0.09, "interface_energy_J_per_m2": 0.63, "rough_electron_barriers_at_the_semiconductors_upper_and_lower_faces_from_the_field_in_its_middle_eV": [0.68, 0.8], "k_mesh": [4, 4, 1], "largest_force_eV_per_angstrom": 0.058, "relaxation_settled": true, "thickest_mixed_layer_angstrom": 0.1, "contact_atoms": 30, "contact_atoms_over_3.6_angstrom_from_the_semiconductors": 18, "structure_from_the_learned_potential": {"lattice_angstrom": [[8.027, 0.0, 0.0], [-4.013, 6.951, 0.0], [3.229, -0.472, 33.709]], "species": ["Sn", "Sn", "Sn", "Sn", "Sn", "Pt", "Pt", "Pt", "Ge", "Ge", "Sn", "Ge", "Ge", "Ge", "Ge", "Ge", "Ge", "Ge", "Ge", "Ge", "Ge", "Ge", "Ge", "Ge", "Ge", "Ge", "Ge", "Ge", "Ge", "Ge", "Ge", "Ge", "Ge", "Ge", "Ge", "Ge", "Ge", "Ge", "Ge", "Ge", "Ge", "Ge", "Ge", "Ge", "Ge", "Ge", "Ge", "Ge", "Ge", "Ge", "Ge", "Ge", "Ge", "Ge", "Ge", "Ge", "Ge", "Ge", "Ge", "Ge", "Sn", "Ge", "Pt", "Pt", "Pt", "Sn", "Sn", "Sn", "Sn", "Sn", "Pt", "Pt", "Pt", "Sn", "Sn", "Sn", "Sn", "Sn", "Sn", "Pt", "Pt", "Pt"], "cartesian_positions_angstrom": [[-2.24, 6.289, -14.256], [5.689, 1.595, -14.269], [1.562, 4.243, -14.025], [4.199, 3.715, -12.221], [0.708, 1.693, -12.212], [-2.445, 6.036, -11.649], [6.023, 1.666, -11.674], [1.603, 4.176, -11.258], [-1.084, 3.927, -10.973], [7.163, -0.576, -10.975], [4.155, -0.24, -11.188], [1.979, 3.545, -8.844], [-4.052, 6.849, -8.641], [6.128, 3.495, -8.618], [-0.009, 6.975, -8.542], [0.071, 4.663, -7.733], [6.044, 1.161, -7.778], [4.021, 4.55, -7.808], [1.962, 1.212, -7.879], [2.007, 1.158, -5.325], [0.0, 4.634, -5.325], [6.02, 1.158, -5.325], [4.013, 4.634, -5.325], [4.013, 2.317, -4.506], [2.007, 5.793, -4.506], [0.0, 2.317, -4.506], [-2.007, 5.793, -4.506], [4.013, 2.317, -2.048], [2.007, 5.793, -2.048], [0.0, 2.317, -2.048], [-2.007, 5.793, -2.048], [-2.007, 3.476, -1.229], [-4.013, 6.951, -1.229], [2.007, 3.476, -1.229], [0.0, 6.951, -1.229], [6.02, 3.476, 1.229], [4.013, 6.951, 1.229], [2.007, 3.476, 1.229], [0.0, 6.951, 1.229], [0.0, 4.634, 2.048], [2.007, 1.158, 2.048], [4.013, 4.634, 2.048], [6.02, 1.158, 2.048], [0.0, 4.634, 4.506], [2.007, 1.158, 4.506], [4.013, 4.634, 4.506], [6.02, 1.158, 4.506], [2.007, 5.793, 5.325], [4.013, 2.317, 5.325], [-2.007, 5.793, 5.325], [0.0, 2.317, 5.325], [2.168, 5.838, 7.776], [-0.122, 2.376, 7.819], [-1.945, 5.765, 7.82], [4.033, 2.248, 7.79], [1.983, 3.484, 8.477], [0.187, 0.088, 8.769], [0.12, 6.802, 8.737], [5.878, 3.523, 8.861], [0.983, 3.529, 10.744], [3.419, 1.491, 10.865], [3.474, 5.7, 10.875], [0.932, 5.986, 11.245], [0.808, 1.044, 11.258], [4.975, 3.637, 11.227], [6.3, 1.376, 12.107], [-1.675, 5.751, 12.115], [1.008, 5.77, 13.931], [0.993, 1.331, 13.938], [4.735, 3.574, 13.93], [-1.74, 5.861, 14.877], [6.237, 1.279, 14.871], [2.229, 3.548, 15.058], [3.608, 1.194, 15.825], [-0.476, 3.551, 15.81], [3.608, 5.948, 15.714], [-1.736, 5.846, 17.684], [6.208, 1.31, 17.709], [2.228, 3.498, 17.756], [3.608, 1.241, 18.689], [-0.487, 3.538, 18.684], [3.555, 5.902, 18.404]]}, "structure_relaxed_in_r2scan": {"lattice_angstrom": [[8.027, 0.0, 0.0], [-4.013, 6.951, 0.0], [3.17, -0.478, 33.701]], "species": ["Sn", "Sn", "Sn", "Sn", "Sn", "Pt", "Pt", "Pt", "Ge", "Ge", "Sn", "Ge", "Ge", "Ge", "Ge", "Ge", "Ge", "Ge", "Ge", "Ge", "Ge", "Ge", "Ge", "Ge", "Ge", "Ge", "Ge", "Ge", "Ge", "Ge", "Ge", "Ge", "Ge", "Ge", "Ge", "Ge", "Ge", "Ge", "Ge", "Ge", "Ge", "Ge", "Ge", "Ge", "Ge", "Ge", "Ge", "Ge", "Ge", "Ge", "Ge", "Ge", "Ge", "Ge", "Ge", "Ge", "Ge", "Ge", "Ge", "Ge", "Sn", "Ge", "Pt", "Pt", "Pt", "Sn", "Sn", "Sn", "Sn", "Sn", "Pt", "Pt", "Pt", "Sn", "Sn", "Sn", "Sn", "Sn", "Sn", "Pt", "Pt", "Pt"], "cartesian_positions_angstrom": [[-2.206, 6.237, -14.234], [5.762, 1.568, -14.234], [1.59, 4.189, -14.023], [4.188, 3.744, -12.234], [0.694, 1.688, -12.202], [-2.436, 6.041, -11.65], [6.002, 1.68, -11.629], [1.597, 4.162, -11.272], [-1.057, 3.931, -10.956], [7.175, -0.577, -10.937], [4.167, -0.275, -11.183], [1.981, 3.542, -8.841], [-4.052, 6.85, -8.599], [6.131, 3.493, -8.599], [-0.022, 6.971, -8.534], [0.084, 4.66, -7.722], [6.036, 1.155, -7.78], [4.014, 4.544, -7.808], [1.955, 1.219, -7.878], [2.007, 1.158, -5.325], [0.0, 4.634, -5.325], [6.02, 1.158, -5.325], [4.013, 4.634, -5.325], [4.013, 2.317, -4.506], [2.007, 5.793, -4.506], [0.0, 2.317, -4.506], [-2.007, 5.793, -4.506], [4.013, 2.317, -2.048], [2.007, 5.793, -2.048], [0.0, 2.317, -2.048], [-2.007, 5.793, -2.048], [-2.007, 3.476, -1.229], [-4.013, 6.951, -1.229], [2.007, 3.476, -1.229], [0.0, 6.951, -1.229], [6.02, 3.476, 1.229], [4.013, 6.951, 1.229], [2.007, 3.476, 1.229], [0.0, 6.951, 1.229], [0.0, 4.634, 2.048], [2.007, 1.158, 2.048], [4.013, 4.634, 2.048], [6.02, 1.158, 2.048], [0.0, 4.634, 4.506], [2.007, 1.158, 4.506], [4.013, 4.634, 4.506], [6.02, 1.158, 4.506], [2.007, 5.793, 5.325], [4.013, 2.317, 5.325], [-2.007, 5.793, 5.325], [0.0, 2.317, 5.325], [2.194, 5.844, 7.777], [-0.112, 2.407, 7.809], [-1.942, 5.767, 7.81], [4.047, 2.253, 7.777], [2.017, 3.496, 8.494], [0.195, 0.125, 8.746], [0.129, 6.792, 8.729], [5.873, 3.532, 8.867], [0.92, 3.53, 10.708], [3.381, 1.515, 10.83], [3.469, 5.67, 10.88], [0.931, 5.994, 11.261], [0.762, 0.981, 11.269], [4.959, 3.647, 11.232], [6.256, 1.375, 12.091], [-1.676, 5.756, 12.116], [1.038, 5.794, 13.912], [0.995, 1.317, 13.922], [4.767, 3.6, 13.918], [-1.727, 5.851, 14.891], [6.231, 1.285, 14.868], [2.25, 3.557, 15.042], [3.608, 1.191, 15.854], [-0.48, 3.543, 15.82], [3.612, 5.953, 15.749], [-1.744, 5.825, 17.658], [6.218, 1.284, 17.688], [2.216, 3.476, 17.734], [3.629, 1.222, 18.688], [-0.514, 3.518, 18.656], [3.563, 5.858, 18.432]]}}], "notes_on_the_results": {"notes": ["at hole barriers under 0.02 eV the Fermi level is inside r²SCAN's own valence band, whose holes may hold the barrier up", "the search could add or remove atoms at the chemical potentials given, as if from a reservoir, and the interface energy includes what that gained; had the two crystals been their only source, with pure elements left over, the same cells would give 0.97 J/m², or less if those elements reacted in turn"]}, "run_times": ["structure search with the learned potential PET-MAD (82 atoms): 404 s on 16 vCPUs (AMD EPYC).", "r²SCAN relaxation in our DFT code (82 atoms): 68 s on 16 vCPUs (AMD EPYC).", "r²SCAN single point in our DFT code (82 atoms): 240 s on 16 vCPUs (AMD EPYC)."]}